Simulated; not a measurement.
{"formula": "Y3Ni6Sn5", "space_group": "Immm", "property": "electric field gradients and quadrupole couplings", "method": {"name": "r²SCAN", "program": "our DFT code", "known_error": "In our tests on 74 crystals, 83 quadrupole couplings of various elements lay typically 10% from the measured ones, and within 25% four times in five, though small ones can be far off."}, "notes": ["The gradients are for atoms at rest. Vzz is the tensor's principal value of largest size. A coupling is the size of eQVzz/h, for the isotope's tabulated quadrupole moment Q (Stone, IAEA, INDC(NDS)-0833, 2021). A site's number counts its element's sites in the structure's order.", "Spin–orbit coupling is left out, which can move the gradients at and beside Sn. In our tests it moved some heavy elements' by next to nothing, and Bi's in Bi₂Se₃ by over half."], "caution": "Some of these results are doubtful; see the notes after them.", "values": {"sites": {"Y1": {"Vzz_1e21_V_per_m2": 6.6, "asymmetry": 0.6}, "Y2": {"Vzz_1e21_V_per_m2": 0.48, "asymmetry": 0.69}, "Ni1": {"Vzz_1e21_V_per_m2": -1.94, "asymmetry": 0.73, "Vzz_axis": "along a", "isotope": "61Ni", "quadrupole_coupling_size_MHz": 7.62, "highest_NQR_line_MHz": 4.13}, "Ni2": {"Vzz_1e21_V_per_m2": -2.04, "asymmetry": 0.79, "Vzz_axis": "along a", "isotope": "61Ni", "quadrupole_coupling_size_MHz": 7.99, "highest_NQR_line_MHz": 4.39}, "Sn1": {"Vzz_1e21_V_per_m2": -5.69, "asymmetry": 0.96}, "Sn2": {"Vzz_1e21_V_per_m2": 18.0, "asymmetry": 0.13}}}, "structure": {"cell": {"a": 4.314, "b": 9.609, "c": 12.29}, "sites": [["Y", "2a", 0, 0, 0], ["Y", "4i", 0, 0, 0.3121], ["Ni", "4h", 0, 0.1822, 0.5], ["Ni", "8l", 0, 0.2782, 0.1151], ["Sn", "2d", 0.5, 0, 0.5], ["Sn", "8l", 0, 0.3411, 0.3305]], "relaxed_in": "r²SCAN", "starting_structure": "a calculated one from the Alexandria database"}, "ground_state": {"method": "r²SCAN", "program": "our DFT code", "energy_above_hull_meV_per_atom": 17, "magnetic_order": "none"}, "notes_on_the_results": {"notes": ["By Löwdin's projections, Ni1's d orbitals hold 8.92 electrons, and dxy + dx²−y² − (dxz + dyz)/2 − dz² is +0.02, with z along the axis of Vzz; Ni2's d orbitals hold 8.92 electrons, and dxy + dx²−y² − (dxz + dyz)/2 − dz² is +0.01, with z along the axis of Vzz. These counts move charge from anions to cations, so they compare only between sites with like neighbours, and to about 0.03 electron. A positive imbalance makes Vzz more positive, but uneven p orbitals, which aren't counted, often outweigh it.", "The gradient at Ni1 and Ni2 is less sure than the known error says. In our repeats of gradients over 0.3 × 10²¹ V/m² that passed our other checks, our DFT code's and VASP's sizes differed by over a quarter at 17 of 48 sites of Ni and 12 of 44 of Ir, against 4% of all others.", "At Y1, Y2, Sn1 and Sn2, a coarser mesh of k-points may change the gradient by up to a quarter, or by 0.04 × 10²¹ V/m² where it is small.", "Where the asymmetry is near 1, Vzz's sign and axis say little."]}, "run_times": {"this_property": ["Our DFT code, r²SCAN single point with electric field gradients, 2 runs (14 atoms): 16 s (375 k-points) and 27 s (768 k-points) on 16 vCPUs (AMD EPYC).", "Our DFT code, r²SCAN single point (14 atoms, 375 k-points): 23 s on 16 vCPUs (AMD EPYC).", "Together these used 18 vCPU-minutes."]}}